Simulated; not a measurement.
{"formula": "Pd3Au2Zn4", "space_group": "C2/m", "property": "optical response and colour of a metal", "method": {"name": "r²SCAN", "program": "dft", "known_error": "In our tests on 21 metals, its reflectance near 633 nm missed the measured one by 4 percentage points in the median, but by 19 to 28 in copper, TiN and AuAl₂, and in an earlier test by 38 in VN."}, "notes": ["The spectrum is that of independent particles, without local fields or spin–orbit coupling. The free electrons' damping isn't calculated, but taken as 0.1 eV. The transitions between bands are smeared by 0.1 eV, and their lifetimes, which would smooth peaks and dips, are left out.", "A reflectance is a flat surface's at normal incidence, and the colour is that of its mirror reflection in daylight. They and ε are means over polarisations. The film is free-standing and has that mean ε, and the sunlight is AM1.5G. The sphere is far smaller than the wavelength, and a value for a range is a mean over photon energy.", "r²SCAN puts the filled d bands of Au too high, so any transitions from them begin too low, in a true metal by some tenths of an eV.", "The lowest plasmon is taken as the first energy at which ε₁ rises through zero with an ε₂ under 2, or under 5 if that zero is sharp."], "structure": {"cell": {"a": 8.04, "b": 4.096, "c": 8.161, "beta": 98.81}, "sites": [["Pd", "2a", 0, 0, 0], ["Pd", "4i", 0.3346, 0, 0.4234], ["Au", "4i", 0.3371, 0, 0.7817], ["Zn", "4i", 0.0073, 0, 0.3435], ["Zn", "4i", 0.3326, 0, 0.1078]], "relaxed_in": "r²SCAN", "starting_structure": "a calculated one from the Alexandria database"}, "values": {"unscreened_plasma_energy_of_free_electrons_eV": 7.13, "least_unscreened_plasma_energy_over_polarisations_eV": 6.44, "polarisation_of_plasmon_and_onset": "in the direction in which the crystal conducts best", "lowest_plasmon_eV": null, "interband_onset_eV": null, "reflectance_percent": {"450 nm": 47, "550 nm": 64, "633 nm": 75, "650 nm": 76}, "permittivity_at_633_nm": {"ε1": -12, "ε2": 8.2}, "interband_ε2": {"0.5 eV": 53, "0.75 eV": 33, "1 eV": 23, "1.25 eV": 20, "1.5 eV": 13, "2 eV": 7.3, "3 eV": 6.3, "5 eV": 6.0}, "plasmonic_quality_−ε1/ε2_at_633_nm": 1.5, "colour_CIELAB": {"L*": 84, "a*": 2, "b*": 17, "C*": 17}, "sunlight_absorbed_by_an_opaque_piece_percent": 27, "daylight_through_a_10_nm_film_percent": 44, "width_of_hyperbolic_range_eV": 0.0, "absorption_of_a_small_sphere_in_water_um2_per_um3": {"400 to 700 nm": 31, "700 to 1350 nm": 2.7}, "mean_interband_ε2_from_800_to_2500_nm": 26}, "ground_state": {"method": "r²SCAN", "program": "dft", "energy_above_hull_meV_per_atom": 45, "magnetic_order": "none"}, "notes_on_the_results": {"notes": ["The free electrons' plasma energy is 7.13 eV (7.8 at 24° from a, 7.0 along b and 6.4 at 32° from c). The plasmon is given for light polarised in the direction in which the crystal conducts best. That polarisation's ε₁ first rises through zero at 3.33 eV, but with an ε₂ of 6.9 that is too damped to count as a plasmon. That polarisation has no plasmon up to 24 eV.", "Up to 8 eV, the mean ε₂ of the transitions between bands has a local peak of 9.0 at 3.8 eV. For light polarised in the direction in which the crystal conducts best, the ε₂ of the transitions between bands is already over 1 at 0.3 eV, the lowest energy that is looked at, so no onset is given.", "At 633 nm, depending on the polarisation, the reflectance runs from 73 to 77%, a contrast of 4 points.", "Between 0.5 and 5 eV, a small sphere of it in water absorbs with its most prominent peak at 2.86 eV, where its cross-section for each volume is 44 μm² per μm³ and ε is −3.3 + 6.6i for the polarisation that absorbs most. By 5 eV that cross-section has risen further, to 75. The sphere's plasmon needs ε₁ near −3.5 and a small ε₂.", "From 5.80 eV to 6.32 eV, ε₁ is negative for one polarisation and positive for another, and that is the widest of several such stretches. But to count as hyperbolic it has to be larger in size than ε₂ in both, and no such range is 0.05 eV wide. Within that stretch it comes nearest at 5.96 eV, where ε is −0.56 + 5.1i along a and 0.18 + 5.1i perpendicular to the ab plane."]}, "run_times": {"this_property": ["r²SCAN single point with independent-particle optics (9 atoms, 484 k-points, 128 bands, k·p interpolation between the k-points): 3.1 min on 4 vCPUs (AMD EPYC)."]}}